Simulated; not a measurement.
{"formula": "Sr2B2O5", "space_group": "P2_1/c", "property": "band gap under pressure", "method": {"name": "r²SCAN, from cells of slightly less and more volume with the shape and atoms relaxed, at 0 K", "program": "dft", "known_error": "In our tests of r²SCAN on nine mostly stiff crystals without moments, the gap's dE/d ln V was on average 1.0 eV from the measured one and its dE/dP 7 meV per GPa, though a soft crystal's error per GPa can be many times that."}, "notes": ["The remaining notes are on the crystal's structure and ground state.", "The gap in r²SCAN is typically 20 to 30% too narrow, by our tests."], "caution": "The crystal's structure or ground state is in some doubt; see the notes after the results.", "structure": {"cell": {"a": 7.768, "b": 5.337, "c": 11.877, "beta": 92.86}, "sites": [["Sr", "4e", 0.1186, 0.0459, 0.368], ["Sr", "4e", 0.376, 0.5883, 0.1604], ["B", "4e", 0.1602, 0.0451, 0.0837], ["B", "4e", 0.34, 0.5695, 0.4046], ["O", "4e", 0.0989, 0.5963, 0.6682], ["O", "4e", 0.1461, 0.2029, 0.5718], ["O", "4e", 0.2521, 0.6044, 0.5055], ["O", "4e", 0.3568, 0.1542, 0.8534], ["O", "4e", 0.3932, 0.7133, 0.8577]], "relaxed_in": "r²SCAN", "starting_structure": "a measured one from the Crystallography Open Database"}, "values": {"gap_slope_with_pressure_meV_per_GPa": 77.9, "gap_slope_with_log_volume_eV": -5.65, "least_direct_gap_slope_with_log_volume_eV": -5.65, "hydrostatic_bulk_modulus_GPa": 72.6}, "ground_state": {"method": "r²SCAN", "program": "dft", "energy_above_hull_meV_per_atom": 3, "band_gap_eV": 4.95, "magnetic_order": "none"}, "notes_on_the_results": {"notes": ["With 2% less and more volume (steps of 0.02 in ln V), and the shape and atoms relaxed, the pressure changes by +1.52 and −1.39 GPa, which is a bulk modulus of 72.6 GPa. Each 1% of volume changes a by 0.30%, b by 0.24% and c by 0.44%, and the angles too.", "The r²SCAN gap changes by +115 meV when squeezed and by −111 meV when stretched, so dE/d ln V is −5.65 eV and dE/dP is 77.9 meV per GPa.", "The gap stays direct, so the least direct gap has nearly the same slope.", "The remaining notes are on the crystal's structure and ground state.", "Learned potentials relaxed some other structures of this formula and put them higher, and DFT didn't calculate them, so one may still be lower."]}, "run_times": {"this_property": ["r²SCAN relaxation in a fixed cell, 9 runs (36 atoms, 80 k-points): from 27 s (4 steps) to 48 s (6 steps) on 16 vCPUs (AMD EPYC), summing to 5.5 min.", "r²SCAN single point with band energies, 3 runs (36 atoms, 24 k-points, bands at 32 k-points): 13 to 15 s each on 16 vCPUs (AMD EPYC), summing to 42 s.", "Together these used 98 vCPU-minutes."]}}